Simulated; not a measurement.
{"formula": "Ba2In2Bi5", "space_group": "P4/mmm", "property": "electric field gradients and quadrupole couplings", "method": {"name": "r²SCAN+rVV10", "program": "dft", "known_error": "In our tests on 74 crystals, 83 quadrupole couplings of various elements lay typically 10% from the measured ones, and within 25% four times in five, though small ones can be far off."}, "notes": ["The gradients are for atoms at rest. Vzz is the tensor's principal value of largest size. A coupling is the size of eQVzz/h, for the isotope's tabulated quadrupole moment Q (Stone, IAEA, INDC(NDS)-0833, 2021, and for Bi arXiv:2503.19488). A site's number counts its element's sites in the structure's order. The gradients are calculated with harder PAW data than usual, which can change the gradients at elements other than Bi by about a tenth.", "Spin–orbit coupling is left out, which can move the gradients at and beside In and Bi. In our tests it moved some heavy elements' by next to nothing, and Bi's in Bi₂Se₃ by over half."], "caution": "Some of these results are doubtful; see the notes after them.", "structure": {"cell": {"a": 5.115, "c": 11.552}, "sites": [["Ba", "1a", 0, 0, 0], ["Ba", "1b", 0, 0, 0.5], ["In", "2h", 0.5, 0.5, 0.3805], ["Bi", "1c", 0.5, 0.5, 0], ["Bi", "4i", 0, 0.5, 0.2335]], "relaxed_in": "r²SCAN+rVV10", "starting_structure": "a calculated one from the Alexandria database"}, "values": {"sites": {"Ba1": {"Vzz_1e21_V_per_m2": 1.94, "asymmetry": 0.0, "isotope": "137Ba", "quadrupole_coupling_size_MHz": 11.1, "highest_NQR_line_MHz": 5.54}, "Ba2": {"Vzz_1e21_V_per_m2": 0.17, "asymmetry": 0.0, "isotope": "137Ba", "quadrupole_coupling_size_MHz": 0.957, "highest_NQR_line_MHz": 0.478}, "In": {"Vzz_1e21_V_per_m2": -6.07, "asymmetry": 0.0, "isotope": "115In", "quadrupole_coupling_size_MHz": 113, "highest_NQR_line_MHz": 18.9}, "Bi1": {"Vzz_1e21_V_per_m2": 78.9, "asymmetry": 0.0, "Vzz_axis": "along c", "isotope": "209Bi", "quadrupole_coupling_size_MHz": 805, "highest_NQR_line_MHz": 134}, "Bi2": {"Vzz_1e21_V_per_m2": 44.1, "asymmetry": 0.51, "Vzz_axis": "at right angles to c", "isotope": "209Bi", "quadrupole_coupling_size_MHz": 450, "highest_NQR_line_MHz": 73.5}}}, "ground_state": {"method": "r²SCAN+rVV10", "program": "dft", "energy_above_hull_meV_per_atom": 62, "magnetic_order": "none"}, "notes_on_the_results": {"notes": ["By Löwdin's projections, Bi1's p orbital along the axis of Vzz holds 0.94 electrons, and the two across it 1.20 each on average; Bi2's p orbital along the axis of Vzz holds 0.91 electrons, and the two across it 1.12 each on average. These counts move charge from anions to cations, so they compare only between sites with like neighbours, and to about 0.03 electron. In our tests such counts followed large changes of a gradient, but not always those of about 10%.", "At Ba1, Ba2 and In, a coarser mesh of k-points may change the gradient by up to a quarter, or by 0.04 × 10²¹ V/m² where it is small."]}, "run_times": {"this_property": ["r²SCAN+rVV10 single point with electric field gradients, 2 runs (9 atoms, 800 eV cutoff): 31 s (648 k-points) and 56 s (1,280 k-points) on 16 vCPUs (AMD EPYC).", "r²SCAN+rVV10 single point (9 atoms, 294 k-points): 42 s on 4 vCPUs (AMD EPYC).", "Together these used 26 vCPU-minutes."]}}